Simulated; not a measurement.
{"formula": "Mn(NH2)2F2", "space_group": "C2/m", "property": "refractive index and optical absorption", "method": {"name": "r²SCAN+rVV10 by independent particles, moved to HSE06's gap, without excitons, local fields, phonons or spin–orbit coupling", "program": "dft", "known_error": "We have no test on magnets, and in our tests on 54 other crystals with direct gaps over 1.2 eV, it missed the refractive index measured below the gap by 3% on average."}, "notes": ["In a magnet one shift for all transitions is crude, and those within an ion's own shell, which colour many such crystals, are missing. Its magnetic order, with its orbitals, has less symmetry than the given structure, and so adds to any difference between polarisations. Domains, or warmth, would average that part out. Local fields would lower the index and the absorption most for light polarised perpendicular to its chains.", "The onsets share the error of HSE06's gap. In our tests on 44 magnetic insulators of 3d metals, HSE06 missed the measured gap, mostly an edge of absorption, by 0.7 eV on average, and was usually too wide.", "The remaining notes are on the crystal's structure and ground state.", "Without a U, the gap in r²SCAN+rVV10 of a compound with moments on an open d shell can be several times too narrow.", "r²SCAN+rVV10 can choose the wrong magnetic order, or give one to a crystal that really has none."], "caution": "The crystal's structure or ground state is in some doubt; see the notes after the results.", "values": {"refractive_index_at_long_wavelengths": 1.96, "electronic_permittivity": 3.86, "refractive_index_at_589_nm": 2.07, "refractive_index_at_589_nm_by_polarisation": {"at 32° from c": 1.86, "at 48° from a": 1.96, "along b": 2.37}, "birefringence_at_long_wavelengths": 0.345, "birefringence_at_589_nm": 0.515, "abbe_number": 9.2, "onset_of_direct_absorption_at_1_per_μm_eV": 3.16, "onset_above_band_gap_eV": 0.04, "onset_of_direct_absorption_at_10_per_μm_eV": 3.18, "direct_absorption_at_589_nm_per_μm": 0, "efficiency_of_an_ideal_solar_cell_0.5_μm_thick_by_direct_absorption_percent": 3.0}, "structure": {"cell": {"a": 10.328, "b": 2.934, "c": 4.898, "beta": 106.12}, "sites": [["Mn", "2a", 0, 0, 0], ["N", "4i", 0.393, 0, 0.7737], ["H", "4i", 0.2957, 0, 0.7849], ["H", "4i", 0.3953, 0, 0.567], ["F", "4i", 0.1107, 0, 0.7729]], "relaxed_in": "r²SCAN+rVV10", "starting_structure": "a calculated one from the Open Quantum Materials Database"}, "ground_state": {"method": "r²SCAN+rVV10", "program": "dft", "energy_above_hull_meV_per_atom": 60, "magnetic_order": "antiferromagnetic"}, "notes_on_the_results": {"notes": ["Every transition is moved up by 1.12 eV, which makes the least direct gap 3.16 eV, as in HSE06. The band gap in HSE06 is 3.12 eV, and without phonons nothing is absorbed between the two.", "The transition across r²SCAN+rVV10's least direct gap is weak: its Kane energy 2|p|²/m is 0.86 eV, as a mean over polarisations. The first transition at that point whose mean Kane energy is 1 eV or more lies 2.57 eV higher. But absorption is strong just above that gap, so the transition across the least direct gap doesn't describe the edge.", "Some polarisation reaches 1 per μm at 3.16 eV, and at 3.84 eV all of them do, a spread of 0.68 eV. The first polarisation lies along b and the last at 27° from c, 88° apart.", "Up to 10 eV, the mean ε₂, smoothed by 0.1 eV, has 5 peaks, of which the lowest in energy and the most prominent are 4.4 at 3.3 eV, 6.4 at 5.8 eV, 5.2 at 7.3 eV and 2.7 at 9.2 eV.", "Sunlight (AM1.5G) offers 1.3 mA/cm² above the band gap of 3.12 eV, of which a film 500 nm thick on a mirror, with no reflection at its front, absorbs 1.2. With only the radiative loss of a perfect absorber with that gap, a film's efficiency would be 3.0%.", "The remaining notes are on the crystal's structure and ground state.", "In its magnetic order, a distortion shifts atoms by up to 0.01 Å, which is averaged out in the structure that is given."]}, "run_times": {"this_property": ["HSE06 single point with band energies (36 atoms, 36 k-points, bands at 7 k-points, spin-polarised): 94 s on 16 vCPUs (Intel Xeon).", "r²SCAN+rVV10 single point with independent-particle optics (36 atoms, 192 k-points, 48-point k-mesh for the optics, 183 bands, k·p interpolation between the k-points, spin-polarised): 1.9 min on 16 vCPUs (Intel Xeon).", "r²SCAN+rVV10 single point with independent-particle optics (36 atoms, 192 k-points, 1 k-point for the optics, 65 empty bands, spin-polarised): 3.7 min on 16 vCPUs (Intel Xeon).", "Together these used 1.9 vCPU-hours."]}}